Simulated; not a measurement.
{"formula": "Cs6CrAs4", "space_group": "P6_3mc", "property": "Bader charges", "method": {"name": "r²SCAN+rVV10, with Bader's analysis of the density", "program": "our DFT code", "known_error": "In our tests on over 100 crystals, our DFT code's and VASP's mean charges of an element differed by 0.01 e in the median, and by about 0.3 e at most, in perchlorates, where our DFT code's match a calculation with all the electrons."}, "notes": ["A Bader charge is not an oxidation state: in a salt it's usually smaller, and in an alloy it also counts how the atoms share the space.", "Our own script averages the atoms' charges, and gives any maximum of the density on a bond between two like atoms of a non-metal or metalloid to those atoms.", "The remaining notes are on the crystal's structure and ground state.", "r²SCAN puts the magnetic metals Cr, Fe and Co too low in energy beside many of their compounds, so one that has been made can seem unstable, most of all where that element is among its competing phases."], "caution": "The crystal's structure or ground state is in some doubt; see the notes after the results.", "structure": {"cell": {"a": 10.733, "c": 8.788}, "sites": [["Cs", "6c", 0.145, 0.855, 0], ["Cs", "6c", 0.4633, 0.5367, 0.3093], ["Cr", "2b", "1/3", "2/3", 0.7084], ["As", "2b", "1/3", "2/3", 0.9685], ["As", "6c", 0.2157, 0.7843, 0.6262]], "relaxed_in": "r²SCAN+rVV10", "starting_structure": "a calculated one from the Alexandria database"}, "values": {"mean_charges_e": {"Cs": 0.69, "Cr": 0.86, "As": -1.25}, "mean_basin_volumes_Å3": {"Cs": 40.2, "Cr": 12.8, "As": 42.1}}, "ground_state": {"method": "r²SCAN+rVV10", "program": "our DFT code", "energy_above_hull_meV_per_atom": 36, "magnetic_order": "none"}, "notes_on_the_results": {"notes": ["The basins leave out 4% of the cell, where the density is under 0.001 electrons per bohr³.", "The remaining notes are on the crystal's structure and ground state.", "In r²SCAN+rVV10, a gap as narrow as this crystal's is often half the real one, or less."]}, "run_times": {"this_property": ["Our DFT code, r²SCAN+rVV10 single point with Bader charges (22 atoms, 80 k-points): 87 s on 16 vCPUs (Intel Xeon)."]}}